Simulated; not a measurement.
{"formula": "K3CdCl5", "space_group": "I4/mcm", "property": "spin–orbit splittings at the band edges", "method": {"name": "r²SCAN with spin–orbit coupling", "program": "dft", "known_error": "In our tests on 11 semiconductors with no atom heavier than tellurium, r²SCAN's split-off energies were typically 5% under the measured ones (in Carrier and Wei, arXiv:cond-mat/0403409), while its gaps are usually too narrow, and its spin splittings have had only one test against measurement (Sakano et al., arXiv:1205.3005)."}, "notes": ["The bands, and so the gap, were made self-consistent with spin–orbit coupling, with no atom moved.", "The crystal has an inversion, which with time reversal keeps every level twofold, so no band's spins are split.", "Coordinates of k are in the reciprocal axes of the conventional cell.", "The remaining notes are on the crystal's structure and ground state.", "The gap of a halide in r²SCAN+rVV10 is typically 25 to 35% too narrow, by our tests."], "structure": {"cell": {"a": 8.22, "c": 14.843}, "sites": [["K", "4a", 0, 0, 0.25], ["K", "8h", 0.1545, 0.6545, 0], ["Cd", "4b", 0, 0.5, 0.25], ["Cl", "4c", 0, 0, 0], ["Cl", "16l", 0.1628, 0.6628, 0.3545]], "relaxed_in": "r²SCAN+rVV10", "starting_structure": "a calculated one from the Alexandria database"}, "values": {"r²SCAN_gap_without_the_coupling_eV": 3.94, "r²SCAN_gap_with_the_coupling_eV": 3.93, "valence_top_at": "near k = (0.01, 0, 0.99)", "conduction_bottom_at": "Γ", "valence_spin_splitting_meV": 0, "valence_spin_splitting_coefficient_α_eV_Å": 0, "conduction_spin_splitting_meV": 0, "conduction_spin_splitting_coefficient_α_eV_Å": 0}, "ground_state": {"method": "r²SCAN+rVV10", "program": "dft", "energy_above_hull_meV_per_atom": 61, "magnetic_order": "none"}, "notes_on_the_results": {"notes": ["Without the coupling, neither edge is a threefold level that lies clear of the other bands, so no split-off energy is given."]}, "run_times": {"this_property": ["r²SCAN single point, 2 runs (18 atoms): 14 s (16 k-points) and 18 s (75 k-points) on 4 vCPUs (Intel Xeon).", "r²SCAN single point with band energies (18 atoms, 16 k-points, bands at 38 k-points): 11 s on 16 vCPUs (AMD EPYC).", "r²SCAN single point with band energies, 2 runs (18 atoms, 16 k-points): 15 s (bands at 6 k-points) and 18 s (bands at 12 k-points) on 4 vCPUs (Intel Xeon).", "r²SCAN+SOC single point with band energies (18 atoms, 16 k-points, with a search for the band edges over many further k-points): 35 s on 16 vCPUs (Intel Xeon).", "Together these used 17 vCPU-minutes."]}}